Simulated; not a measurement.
{"formula": "Ti4Nb3In", "space_group": "P4/mmm", "property": "orbital make-up of the electronic states", "method": {"name": "r²SCAN, with Löwdin's projections of the states", "program": "our DFT code", "known_error": "In our tests on 61 crystals, our DFT code and VASP agreed within 0.05 eV on a centre and 1 point on a share nine times in ten, but another choice of orbitals often changes a share by 10 to 60% of itself, and typically moves a centre by 0.1 eV, or by 0.3 for an early metal's d and 0.7 for a metal's p."}, "notes": ["Our DFT code projects the states on free atoms' orbitals, made orthogonal by Löwdin's method, and our own script averages over energy, so counts and shares are approximate.", "A shell's centre is the mean energy of the middle 80% of its filled states, over all its element's atoms, and its marks are the means around their 10% and 90% points. Its count includes its share of the bonds, so a formally empty shell has one too.", "Energies are from the Fermi level, and states are counted down to −17 eV. A shell may have gaps between its marks, so its centre is a mean and needn't be a level. Weight in a distant band can pull a mark far out, and the centre too.", "Densities of states are of both spins, and are converged to about 5%, except beside narrow peaks and in dips. Those at the Fermi level are averaged over about 0.1 eV, so beside a steep edge they take in its tail.", "The rest of the states lies in shells that aren't named, such as most elements' outer s, or in no orbital, as between the atoms. Most metals' empty p shells aren't projected on, so their neighbours' counts and shares take in part of that weight.", "These states are calculated without spin–orbit coupling, which would split In 5p.", "The remaining notes are on the crystal's structure and ground state.", "r²SCAN can give a metal moments that are too large, or that the real one lacks, and can choose the wrong order."], "structure": {"cell": {"a": 4.636, "c": 6.643}, "sites": [["Ti", "4i", 0, 0.5, 0.2384], ["Nb", "1a", 0, 0, 0], ["Nb", "1b", 0, 0, 0.5], ["Nb", "1c", 0.5, 0.5, 0], ["In", "1d", 0.5, 0.5, 0.5]], "relaxed_in": "r²SCAN", "starting_structure": "a calculated one from the Alexandria database"}, "values": {"filled_shells": {"Ti 3d": {"electrons_per_atom": 2.8, "centre_eV": -1.22, "lower_mark_eV": -2.8, "upper_mark_eV": -0.3}, "Nb 4d": {"electrons_per_atom": 4.5, "centre_eV": -1.47, "lower_mark_eV": -3.0, "upper_mark_eV": -0.4}, "In 5s": {"electrons_per_atom": 1.1, "centre_eV": -6.37, "lower_mark_eV": -7.3, "upper_mark_eV": -3.5}, "In 5p": {"electrons_per_atom": 2.6, "centre_eV": -2.45, "lower_mark_eV": -4.2, "upper_mark_eV": -0.7}}, "states_at_the_fermi_level_per_eV_per_atom": 1.04, "mean_states_per_eV_per_atom_in_ranges_from_the_fermi_level": {"−1.5 to 0 eV": 1.43, "−0.3 to 0 eV": 1.09, "0 to 0.3 eV": 0.9, "0 to 1.5 eV": 0.85}, "shares_at_the_fermi_level_percent": {"Ti 3d": 47, "Nb 4d": 37, "In 5p": 3, "the rest": 13}, "states_at_the_fermi_level_per_eV_per_atom_of_its_element": {"Ti 3d": 0.97, "Nb 4d": 1.01, "In 5s": 0.038, "In 5p": 0.29}}, "ground_state": {"method": "r²SCAN", "program": "our DFT code", "energy_above_hull_meV_per_atom": 37, "magnetic_order": "antiferromagnetic"}, "notes_on_the_results": {"notes": ["Within 1.5 eV of the Fermi level the density of states, per eV and atom and averaged over about 0.1 eV, is highest (1.92) at −0.75 eV. It stays above half of that from −1.58 to +0.13 eV, which reaches beyond those 1.5 eV. Within 1.5 eV of the Fermi level it is lowest (0.35) at +1.10 eV."]}, "run_times": {"this_property": ["Our DFT code, r²SCAN single point with density of states (8 atoms, 384 k-points, 1,960-point k-mesh for the density of states, spin-polarised): 50 s on 16 vCPUs (AMD EPYC)."]}}